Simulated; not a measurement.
{"title": "On α-AlF₃(01-12) at its fivefold site, one Al atom takes 1 acnac in exchange for the surface's halide", "sort": "ligand exchange", "process": "A model of a step in thermal atomic layer etching. Materials and reagents are varied systematically, so this pair needn't be a known or workable etch.", "surface": "α-AlF₃(01-12) at its fivefold site. The reacting atom is one of the top Al atoms, chosen for its low coordination. It starts with 5 F as neighbours, of which no F is terminal.", "notation": "Each energy is that of its equation's right side less the left, so it's negative where energy is released. What isn't in square brackets is a gas. acnac is 4-iminopent-2-en-2-olate.", "series": [{"series": "On fluorides and fluorinated surfaces, a metal atom takes 1 acnac in exchange for the surface's halide", "what_changes": "the surface", "here": "α-AlF₃(01-12) at its fivefold site"}, {"series": "On surfaces of AlF₃, a metal atom takes 1 acnac in exchange for the surface's halide", "what_changes": "the face or the site", "here": "α-AlF₃(01-12) at its fivefold site"}, {"series": "On α-AlF₃(01-12) at its fivefold site, one Al atom takes 1 of an anionic ligand in exchange for the surface's halide", "what_changes": "the ligand", "here": "acnac"}, {"series": "On α-AlF₃(01-12) at its fivefold site, one Al atom takes one acnac after another", "what_changes": "their number", "here": 1}], "method": {"slab": "The slab was cut from the crystal, at r²SCAN+rVV10's lattice, as a stoichiometric and nonpolar one whose ending the learned potential PET-MAD chose. Both its sides were relaxed in r²SCAN+rVV10 before its lowest atoms were held. For this record DFT relaxed all but the 56 held atoms of the slab's 192 (Al₄₈F₁₄₄), in a periodic cell of 13.87 by 13.87 Å at 88° (1.92 nm²) that is 30 Å high.", "dft": "Plane-wave PAW DFT in our DFT code, with a cutoff of 570 eV (around which the plane waves fade out), the Γ point alone, Gaussian smearing of 0.02 eV and a dipole correction. Each gas is one molecule in a box, at the same cutoff. Structures were converged on r²SCAN+rVV10's own forces, to 0.03 eV/Å unless a doubt says otherwise, by our optimiser, in which a learned potential only chooses the next point. Each energy is then a single point with a search for lower electronic states, magnetic ones included. The values in HSE06-D3(BJ), rev-vdW-DF2, RPBE and ωB97M-V are such single points on r²SCAN+rVV10's structures, and not those methods' own minima or saddles. RPBE has no dispersion term, so can put a state that dispersion binds, as it does a large adsorbed molecule, far too high.", "search": "Each changed surface was searched with the potential PET-MAD-S 1.6, learned from r²SCAN without spin, with D3(BJ) added, in 144 to 576 relaxations from random starts, short hot dynamics, ligands placed anew and hops of anions. Only forms in which every ligand is whole and bonded to the reacting atom, and no other metal atom has moved by over 1.6 Å, were counted. Those counts include a deeper search, from new starts and with more moves of anions, for the surface without its Al atom and 3 F. The vacancy was also searched without the limit on moves. More starts were then made from these states' forms and their relatives' (with other ligands, or more or fewer, on this slab or a like one), and most were first relaxed and ranked with a second learned potential. Such a start led DFT to the given form of [the surface without its Al atom and 3 F, with its other metal atoms free to change sites]. This record's counts and times leave out that ranking, and the starts that weren't kept. Molecules' shapes and spins were searched with the learned potential OrbMol-v2. DFT relaxed the lowest one or few of each, and its own lowest is given. A lower form may exist.", "crystal": "The bulk crystal is AlF₃ in the space group R-3c, relaxed in r²SCAN+rVV10, with a 5×5×5 mesh of k-points."}, "known_errors": ["This sort missed our check against the temperatures at which chlorosilanes and TiCl₄ begin to etch fluoride powders, which tests only an order. Over 17 cases, the energy of an atom's whole removal from one flat face in r²SCAN+rVV10 put 28 of 38 like pairs (74%) in the measured order, where the mark was 75% and chance gives 50%. Those cases rest on seven slabs, and no other ligand or sort of surface was tested.", "A search with twice the effort and another seed led DFT to a form of one of the changed surfaces over 0.1 eV lower in 11 of 46 repeated cases (by up to 1.33 eV). Those repeats were made without any deeper search. On halides, slabs with 1.5 to 2.1 times the atoms changed 12 cases' energies by 0.076 eV on average (2.1% of their mean size), and by at most 0.22. VASP, on the same structures and where it found the same total moments, changed 26 cases' energies by 0.035 eV on average (1.3% of their mean size), and by at most 0.18. A finer k-mesh changed 24 cases' energies by 0.007 eV on average (0.2% of their mean size), and by at most 0.08.", "With two or more ligands on the atom, one search alone can miss a far lower form. ", "Molecules and crystals passed our check of the changes between like cases, against measured or tabulated enthalpies, which include the vibrations that these energies lack. r²SCAN+rVV10's mean errors, with their shares of the enthalpies' mean size, were 0.17 eV (5%) for 19 sublimations of halides, 0.10 eV (9%) for 13 gaseous dimers and adducts, 0.31 eV (33%) for 9 gas reactions that each exchange two to four F for Cl (half of it from InF₃ alone) and 0.33 eV (35%) for 4 reactions that form gaseous acetylacetonates. In the first two groups its values mostly lie above the enthalpies. On r²SCAN+rVV10's structures the four shares were 4, 8, 50 and 52% in HSE06-D3(BJ); 11, 10, 39 and 46% in rev-vdW-DF2; 43, 42, 41 and 53% in RPBE; 4, 5, 35 and 24% in ωB97M-V.", "Energies are electronic ones, extrapolated to no smearing, with no zero-point, thermal or entropy terms and no spin–orbit coupling. They hold for this slab and coverage, and the slab's size wasn't varied for this case.", "These are differences between minima. No barrier was calculated, nor any decomposition of the ligands, and each gas is the one written molecule, though some would condense or form larger ones."], "values": [{"quantity": "energy to take up the last ligand from its acid", "definition": "[the starting surface] + Hacnac → [the surface with 1 acnac on its Al atom and 1 F fewer] + HF", "eV": {"r²SCAN+rVV10": -1.07, "HSE06-D3(BJ)": -1.0, "rev-vdW-DF2": -0.86, "RPBE": 0.18, "ωB97M-V": -1.13}, "agreement": "The 4 methods with dispersion agree on the sign, and span 0.27 eV, or 25% of r²SCAN+rVV10's value. RPBE, without dispersion, has the opposite sign to r²SCAN+rVV10."}, {"quantity": "energy for the atom to leave with its ligands", "definition": "[the surface with 1 acnac on its Al atom and 1 F fewer] → [the surface without its Al atom and 3 F] + AlF₂(acnac)", "eV": {"r²SCAN+rVV10": 5.68, "HSE06-D3(BJ)": 5.14, "rev-vdW-DF2": 4.68, "RPBE": 2.27, "ωB97M-V": 5.53}, "agreement": "The 4 methods with dispersion agree on the sign, and span 1.00 eV, or 18% of r²SCAN+rVV10's value. RPBE, without dispersion, has the same sign as r²SCAN+rVV10."}, {"quantity": "energy for the atom to leave as its plain halide", "definition": "[the starting surface] → [the surface without its Al atom and 3 F] + AlF₃", "eV": {"r²SCAN+rVV10": 5.7, "HSE06-D3(BJ)": 5.23, "rev-vdW-DF2": 4.76, "RPBE": 3.24, "ωB97M-V": 5.46}, "agreement": "The 4 methods with dispersion agree on the sign, and span 0.94 eV, or 16% of r²SCAN+rVV10's value. RPBE, without dispersion, has the same sign as r²SCAN+rVV10."}, {"quantity": "energy of the whole removal from this site", "definition": "[the starting surface] + Hacnac → [the surface without its Al atom and 3 F] + AlF₂(acnac) + HF", "eV": {"r²SCAN+rVV10": 4.61, "HSE06-D3(BJ)": 4.14, "rev-vdW-DF2": 3.81, "RPBE": 2.45, "ωB97M-V": 4.39}, "agreement": "The 4 methods with dispersion agree on the sign, and span 0.80 eV, or 17% of r²SCAN+rVV10's value. RPBE, without dispersion, has the same sign as r²SCAN+rVV10."}, {"quantity": "energy of the vacancy's healing", "definition": "[the surface without its Al atom and 3 F] → [the surface without its Al atom and 3 F, with its other metal atoms free to change sites]", "eV": {"r²SCAN+rVV10": -0.71, "HSE06-D3(BJ)": -0.54, "rev-vdW-DF2": -0.72, "RPBE": -0.78, "ωB97M-V": -0.74}, "agreement": "The 4 methods with dispersion agree on the sign, and span 0.20 eV, or 28% of r²SCAN+rVV10's value. RPBE, without dispersion, has the same sign as r²SCAN+rVV10."}, {"quantity": "energy of the whole removal from the bulk crystal", "definition": "[one Al atom's share of the bulk crystal] + Hacnac → AlF₂(acnac) + HF", "eV": {"r²SCAN+rVV10": 2.35, "HSE06-D3(BJ)": 2.04, "rev-vdW-DF2": 1.89, "RPBE": 1.02, "ωB97M-V": 2.18}, "agreement": "The 4 methods with dispersion agree on the sign, and span 0.46 eV, or 20% of r²SCAN+rVV10's value. RPBE, without dispersion, has the same sign as r²SCAN+rVV10."}], "notes": ["The energies of leaving and removal are to the vacancy at the atom's own site. Adding the energy of healing gives them once its neighbours have moved."], "states": {"about": "All of these are r²SCAN+rVV10's, unless a key names another method. An atom's number is its place in the cell, and a bonded neighbour is any atom within about 1.3 times the sum of the covalent radii. A slab's gap and edges are those of the whole thin slab at its k-points, surface states and underside included, so they aren't the material's own. Where a molecule has no bound empty level, its LUMO is a state of its box. The dipole is the whole cell's, and is positive where its positive end is on top. Numbers differ from state to state. Positions are those of the reacting atom, its ligands and their bonded neighbours, or of the atoms around a vacancy, with the vacuum along +z.", "each": [{"state": "the starting surface", "formula": "Al₄₈F₁₄₄", "bonded_neighbours_Å": {"Al16": "F102 1.73, F103 1.75, F101 1.76, F100 1.76, F104 1.76"}, "bonds_that_tie_it_to_the_surface_Å": {"Al16": [1.73, 1.75, 1.76, 1.76, 1.76]}, "bader_charges_e": {"Al16": 2.66}, "gap_eV": {"r²SCAN+rVV10": 6.76, "HSE06-D3(BJ)": 8.2}, "band_edges_from_the_vacuum_eV": {"r²SCAN+rVV10": {"highest_filled": -10.18, "lowest_empty": -3.42}, "HSE06-D3(BJ)": {"highest_filled": -11.37, "lowest_empty": -3.17}}, "dipole_e_Å": 0.0, "positions_Å": "Al16 10.92 3.88 14.53; F100 12.66 4.09 14.42; F101 10.80 5.52 15.13; F102 10.51 4.20 12.88; F103 9.29 3.56 15.10; F104 11.20 2.14 14.41"}, {"state": "the surface with 1 acnac on its Al atom and 1 F fewer", "formula": "Al₄₈C₅H₈NOF₁₄₃", "other_starts_relaxed_by_dft_lie_higher_by_eV": [0.04, 0.18, 0.24], "bonded_neighbours_Å": {"Al16": "F103 1.79, F101 1.81, F104 1.81, F100 1.82, F102 1.86, N198 1.93"}, "bonds_that_tie_it_to_the_surface_Å": {"Al16": [1.79, 1.81, 1.81, 1.82, 1.86]}, "ligands'_bonds_to_metal_atoms_Å": ["acnac: O192–Al18 1.75, N198–Al16 1.93"], "rise_from_its_starting_place_Å": 0.24, "bader_charges_e": {"Al16": 2.64, "O192": -1.4, "N198": -1.45, "sum over the ligands": -0.77}, "gap_eV": {"r²SCAN+rVV10": 3.64, "HSE06-D3(BJ)": 4.52}, "band_edges_from_the_vacuum_eV": {"r²SCAN+rVV10": {"highest_filled": -6.41, "lowest_empty": -2.77}, "HSE06-D3(BJ)": {"highest_filled": -6.92, "lowest_empty": -2.4}}, "dipole_e_Å": 1.19, "positions_Å": "Al16 10.99 3.79 14.77; Al18 10.84 0.39 14.84; F100 12.73 4.11 14.36; F101 10.75 5.57 15.00; F102 10.60 4.11 12.98; F103 9.24 3.50 15.01; F104 11.23 2.06 14.30; O192 10.55 0.84 16.50; C193 9.58 1.32 17.24; C194 8.45 0.37 17.54; C195 9.62 2.55 17.82; C196 10.72 3.46 17.73; C197 11.05 4.24 18.96; N198 11.42 3.65 16.64; H199 8.74 -0.32 18.34; H200 7.54 0.89 17.84; H201 8.24 -0.30 16.69; H202 8.86 2.78 18.55; H203 11.02 3.62 19.85; H204 12.03 4.73 18.88; H205 10.30 5.02 19.08; H206 12.25 4.22 16.84"}, {"state": "Hacnac", "formula": "C₅H₉NO", "bonded_neighbours_Å": {"H1": "N8 1.02"}, "bader_charges_e": {"H1": 0.51, "O2": -1.21, "N8": -1.28}}, {"state": "HF", "formula": "HF", "bonded_neighbours_Å": {"H1": "F2 0.92"}, "bader_charges_e": {"H1": 0.72, "F2": -0.72}}, {"state": "the surface without its Al atom and 3 F", "formula": "Al₄₇F₁₄₁", "other_starts_relaxed_by_dft_lie_higher_by_eV": [0.11, 0.18, 0.31], "bonded_neighbours_Å": {"F100": "Al14 1.70", "F101": "Al17 1.64", "Al35": "F176 1.64, F146 1.74, F91 1.78, F103 1.85, F141 1.87", "Al15": "F174 1.64, F98 1.77, F97 1.80, F99 1.82, F137 1.84", "Al17": "F101 1.64, F60 1.76, F114 1.81, F64 1.83, F102 1.83", "Al44": "F179 1.64, F171 1.72, F166 1.77, F167 1.85, F172 1.88", "F99": "Al43 1.78, Al15 1.82", "Al43": "F170 1.73, F168 1.75, F172 1.76, F169 1.77, F99 1.78"}, "gap_eV": {"r²SCAN+rVV10": 6.02, "HSE06-D3(BJ)": 7.42}, "dipole_e_Å": 0.46, "positions_Å": "Al15 11.12 7.30 14.75; Al17 10.87 0.34 14.80; Al35 7.53 3.87 14.70; Al43 14.56 7.33 14.50; Al44 14.53 3.80 14.86; F99 12.89 7.02 15.03; F100 10.51 4.28 12.85; F101 11.01 1.89 15.33"}, {"state": "AlF₂(acnac)", "formula": "AlC₅H₈NOF₂", "bonded_neighbours_Å": {"Al1": "F3 1.65, F2 1.65, O4 1.78, N10 1.88"}, "bader_charges_e": {"Al1": 2.59, "F2": -0.89, "F3": -0.89, "O4": -1.36, "N10": -1.45}, "homo_lumo_gap_eV": {"r²SCAN+rVV10": 3.77, "HSE06-D3(BJ)": 4.58}, "positions_Å": "Al1 7.26 10.91 7.54; F2 6.04 11.88 8.07; F3 7.81 11.25 6.01; O4 8.60 10.83 8.71; C5 9.02 9.81 9.37; C6 10.17 10.07 10.28; C7 8.46 8.54 9.28; C8 7.36 8.21 8.45; C9 6.84 6.81 8.50; N10 6.77 9.10 7.67; H11 9.89 10.85 11.00; H12 10.50 9.18 10.81; H13 11.00 10.48 9.69; H14 8.88 7.75 9.88; H15 6.14 6.72 9.33; H16 6.32 6.55 7.58; H17 7.64 6.10 8.67; H18 6.00 8.70 7.14"}, {"state": "AlF₃", "formula": "AlF₃", "bonded_neighbours_Å": {"Al1": "F4 1.63, F3 1.63, F2 1.63"}, "bader_charges_e": {"Al1": 2.6, "F4": -0.87}}, {"state": "the surface without its Al atom and 3 F, with its other metal atoms free to change sites", "formula": "Al₄₇F₁₄₁", "other_starts_relaxed_by_dft_lie_higher_by_eV": [0.34, 0.46, 0.76, 0.89], "bonded_neighbours_Å": {"Al44": "F101 1.77, F100 1.78, F99 1.81, F91 1.90, F102 1.93, F142 1.97", "F102": "Al17 1.89, Al44 1.93", "F99": "Al44 1.81, Al15 1.90", "F100": "Al44 1.78, Al14 1.80", "F101": "Al44 1.77, Al35 1.84", "Al35": "F177 1.63, F175 1.81, F104 1.82, F178 1.83, F101 1.84", "Al16": "F136 1.76, F149 1.78, F105 1.80, F178 1.82, F104 1.82, F103 1.83", "Al33": "F171 1.63, F148 1.77, F147 1.80, F172 1.81, F166 1.89"}, "gap_eV": {"r²SCAN+rVV10": 6.68, "HSE06-D3(BJ)": 8.1}, "dipole_e_Å": 0.27}]}, "run_times": ["r²SCAN+rVV10 relaxation in our DFT code, with the learned potential PET-MAD choosing the steps, 14 runs (188 to 206 atoms): 57 to 734 s each on 16 vCPUs (AMD EPYC, AMD EPYC 9755, Intel Xeon, Intel Xeon 6975P-C).", "r²SCAN+rVV10 single point in our DFT code, with a search for lower electronic states, 14 runs (188 to 206 atoms): 75 to 306 s each on 16 vCPUs (AMD EPYC, AMD EPYC 9755, Intel Xeon, Intel Xeon 6975P-C).", "search for low forms with the learned potential PET-MAD and D3(BJ), 3 runs (188 to 206 atoms): 4,072 to 7,490 s each on 16 vCPUs (AMD EPYC).", "search for low forms with the learned potential PET-MAD and D3(BJ), 3 runs (188 to 192 atoms): 2,976 to 3,801 s each on 32 vCPUs (AMD EPYC).", "rev-vdW-DF2 single point in our DFT code, with a search for lower electronic states, 4 runs (188 to 206 atoms): 57 to 162 s each on 16 vCPUs (AMD EPYC, AMD EPYC 9755).", "RPBE single point in our DFT code, with a search for lower electronic states, 4 runs (188 to 206 atoms): 40 to 109 s each on 16 vCPUs (AMD EPYC, AMD EPYC 9755).", "HSE06-D3(BJ) single point in our DFT code, with a search for lower electronic states, 2 runs (188 to 192 atoms): 16 to 24 s each on one H200.", "ωB97M-V single point in our DFT code, with a search for lower electronic states, 2 runs (188 to 192 atoms): 45 to 52 s each on one H200.", "HSE06-D3(BJ) single point in our DFT code, with a search for lower electronic states, 2 runs (188 to 206 atoms): 22 to 29 s each on one H100.", "ωB97M-V single point in our DFT code, with a search for lower electronic states, 2 runs (188 to 206 atoms): 46 to 69 s each on one H100.", "search for a molecule's low forms with the learned potential OrbMol-v2, 4 runs (2 to 18 atoms): 16 to 68 s each on 8 vCPUs (AMD EPYC, Intel Xeon).", "r²SCAN+rVV10 relaxation of a molecule in our DFT code, with the learned potential OrbMol-v2 choosing the steps, 4 runs (2 to 18 atoms): 12 to 68 s each on 16 vCPUs (AMD EPYC, Intel Xeon).", "r²SCAN+rVV10 single point of a molecule in our DFT code, with a search for lower electronic states, 4 runs (2 to 18 atoms): 29 to 140 s each on 8 vCPUs (AMD EPYC, Intel Xeon).", "rev-vdW-DF2 single point of a molecule in our DFT code, with a search for lower electronic states, 4 runs (2 to 18 atoms): 18 to 318 s each on 8 vCPUs (AMD EPYC, Intel Xeon).", "RPBE single point of a molecule in our DFT code, with a search for lower electronic states, 4 runs (2 to 18 atoms): 9 to 197 s each on 8 vCPUs (AMD EPYC, Intel Xeon).", "HSE06-D3(BJ) single point of a molecule in our DFT code, with a search for lower electronic states (16 atoms): 19 s on one H200.", "ωB97M-V single point of a molecule in our DFT code, with a search for lower electronic states (16 atoms): 20 s on one H200.", "HSE06-D3(BJ) single point of a molecule in our DFT code, with a search for lower electronic states, 2 runs (2 to 4 atoms): 19 to 20 s each on 8 vCPUs (AMD EPYC).", "ωB97M-V single point of a molecule in our DFT code, with a search for lower electronic states, 2 runs (2 to 4 atoms): 63 to 66 s each on 8 vCPUs (AMD EPYC).", "HSE06-D3(BJ) single point of a molecule in our DFT code, with a search for lower electronic states (18 atoms): 53 s on 16 vCPUs (Intel Xeon 6975P-C).", "ωB97M-V single point of a molecule in our DFT code, with a search for lower electronic states (18 atoms): 131 s on 16 vCPUs (AMD EPYC).", "r²SCAN+rVV10 single point of the bulk crystal in our DFT code, with a search for lower electronic states (8 atoms): 4 s on 16 vCPUs (AMD EPYC).", "rev-vdW-DF2 single point of the bulk crystal in our DFT code, with a search for lower electronic states (8 atoms): 4 s on 16 vCPUs (AMD EPYC).", "RPBE single point of the bulk crystal in our DFT code, with a search for lower electronic states (8 atoms): 3 s on 16 vCPUs (AMD EPYC).", "HSE06-D3(BJ) single point of the bulk crystal in our DFT code, with a search for lower electronic states (8 atoms): 42 s on 16 vCPUs (AMD EPYC).", "ωB97M-V single point of the bulk crystal in our DFT code, with a search for lower electronic states (8 atoms): 23 s on one H200."]}